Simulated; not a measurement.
{"material": "amorphous SiO₂/largely crystalline HfO₂ with an oxide layer of 50% Mg and 50% U", "family": "dipole layers between amorphous silica and largely crystalline hafnia", "design": {"dopant": "U", "codopant": "Mg", "share": 50}, "added_cations_1e14_per_cm2": {"Mg": 3.63, "U": 3.63}, "method": "Learned potentials made this structure. NEP89 quenched the two films, and PET-MAD relaxed them, and then, with every mass set to 25 u, melted the middle of the stack at 5000 K, held it at 3200 K for 4.5 ps, cooled it to 1400 K in 9 ps and then to 100 K, and relaxed it. r²SCAN at 500 eV (PAW, Γ point, dipole correction) then relaxed it for up to 12 steps, towards 0.12 eV/Å. Atoms tagged 0 stayed where the potentials put them, and those tagged 2 moved as one body. The undoped stacks' and crystalline oxides' values were calculated beforehand in the DFT code, with the same PAW files. A threshold shift is the vacuum step of a blank, which is the same stack with a layer of HfO₂, less this stack's.", "check_against_measurements": "This method missed its check: for six elements, differences between mean shifts were 0.32 V off, where 0.25 was allowed and predicting no change gives 0.44. That supports a large change's direction, and not its size. The other quantities are unchecked. No measured shift was compared for U.", "limits": "There is no silicon channel, gate metal or fixed charge, and the layer was put at the interface by hand. The potentials have no explicit long-range electrostatics. PET-MAD's energies favour large dipoles more than r²SCAN's do, so it probably exaggerates differences between layers. The slab's free faces can set its gap. The melt's height is fixed by an assumed volume for each oxide, which the added thickness mostly repeats.", "note": "This is one small glass. Its step scatters from glass to glass by 0.6 to 1.2 V, depending on the layer, so only the mean of many is a prediction. A state's shares are as the DFT code divides it among the atoms, and another division would give other shares.", "zero_of_the_shifts": "The blank only adds HfO₂ to HfO₂, which should shift nothing, yet its vacuum step lies 0.26 ± 0.05 V from that of the stack with no layer, for an unknown cause. So the zero of these shifts is unsure by about that much, and those from the blank were mostly more negative than the measured ones.", "threshold_shift_of_all_cells_V": {"mean": -0.366, "standard_error": 0.068, "cells": 126, "mean_from_the_stack_with_no_layer": -0.092}, "r2SCAN": {"vacuum_step_hafnia_less_silica_eV": -0.339, "slab_gap_eV": 0.611, "highest_filled_state_shares": {"O": 0.95, "Si": 0.0, "Hf": 0.05, "Mg": 0.0, "U": 0.0}, "lowest_empty_state_shares": {"O": 0.12, "Si": 0.01, "Hf": 0.0, "Mg": 0.0, "U": 0.87}, "threshold_shift_V": -0.208, "largest_force_left_eV_per_angstrom": 0.624, "dopants": {"Mg": {"effective_coordination_number": 3.76, "oxygen_bond_angstrom": 1.991, "share_of_its_oxygens_on_Si": 0.75, "share_of_its_oxygens_on_Hf": 0.17}, "U": {"effective_coordination_number": 4.75, "oxygen_bond_angstrom": 2.04, "share_of_its_oxygens_on_Si": 0.33, "share_of_its_oxygens_on_Hf": 0.62}}, "Si_O_Si_bridges": 39, "oxygens_on_one_Si": 18, "O_O_bonds": 0}, "structure_from_the_learned_potentials": {"cell_angstrom": [10.5, 10.5, 29.0], "elements": "O O Si Si O O O O O Si O O O Si Si Si O O Si O Si O O Si O Si O Si O O O O O O O Si Si O Si O Si Si Si O O O Si Si O Si O O O O Si O O Si O O O O O O Si O O O O O Si O Hf O O O O Hf Hf Hf O O O O O Hf O Hf O Hf O O O O Hf Hf O O Hf O O O Hf Hf Hf O O O O Hf O O Hf O O Hf Hf O O O O O O O O Hf O Hf O O O O Hf O O O Hf Hf O Hf O O Hf O O O Mg U Mg O O U O O U O O O Mg O O O O O Mg O U O", "tags": "010111000101001111101011001110110110000000100001010000011011101101010011221212221111212121112222121211121222112221121122122111121112122122211212111111111111111111111111", "positions_angstrom": [[4.548, 9.423, 6.088], [9.794, 3.713, 9.081], [1.286, 8.733, 8.697], [1.364, 0.935, 9.68], [0.567, 5.6, 15.091], [2.958, 0.858, 9.992], [8.358, 1.677, 8.259], [8.595, 7.397, 7.552], [8.01, 4.345, 7.364], [4.649, 6.559, 10.03], [7.079, 8.586, 5.599], [7.037, 6.464, 12.354], [4.397, 6.359, 8.475], [4.321, 5.8, 6.979], [3.234, 7.532, 12.3], [3.022, 10.246, 13.524], [4.787, 7.508, 12.896], [8.908, 6.098, 9.82], [9.314, 4.628, 10.339], [0.946, 1.65, 8.241], [9.329, 7.454, 9.038], [2.76, 8.645, 8.01], [5.824, 1.262, 9.461], [7.335, 2.723, 14.705], [8.089, 6.135, 5.372], [7.242, 4.876, 6.019], [2.199, 6.563, 13.085], [4.263, 1.738, 9.591], [2.796, 9.086, 12.392], [6.336, 0.711, 5.117], [3.266, 7.022, 10.762], [5.211, 5.206, 10.74], [6.229, 2.314, 7.156], [4.391, 3.584, 20.141], [3.61, 6.15, 19.239], [0.662, 1.818, 6.63], [0.393, 9.435, 6.023], [3.767, 2.085, 8.09], [6.037, 2.273, 5.558], [2.039, 2.406, 6.054], [8.977, 3.139, 7.828], [6.831, 1.205, 8.156], [0.083, 9.715, 14.1], [0.237, 0.528, 5.724], [6.647, 10.227, 7.536], [4.456, 2.57, 5.418], [3.451, 2.866, 6.673], [6.202, 7.82, 11.947], [1.895, 8.942, 5.581], [3.776, 2.608, 12.443], [9.952, 2.892, 6.545], [6.951, 3.549, 5.047], [3.434, 4.455, 6.955], [9.718, 8.455, 5.429], [8.378, 7.651, 5.964], [4.271, 2.744, 10.875], [0.392, 1.404, 10.869], [3.227, 8.516, 6.436], [4.867, 3.585, 13.172], [7.836, 3.944, 10.768], [8.34, 6.792, 16.166], [3.613, 6.975, 6.108], [6.19, 3.487, 15.673], [5.741, 7.707, 10.38], [6.135, 9.835, 6.038], [6.719, 9.22, 12.355], [0.512, 7.299, 8.874], [6.963, 1.692, 13.561], [0.296, 9.447, 7.636], [5.799, 5.492, 6.413], [1.418, 6.886, 14.484], [1.128, 9.781, 9.914], [1.532, 0.221, 22.424], [5.367, 8.975, 21.944], [8.827, 8.492, 19.866], [0.164, 0.224, 23.896], [1.231, 7.442, 20.191], [9.369, 1.97, 23.524], [1.531, 7.221, 22.422], [9.369, 8.969, 23.526], [9.678, 2.32, 18.763], [10.048, 5.325, 19.014], [8.719, 4.399, 16.964], [0.389, 8.114, 14.203], [5.412, 7.224, 23.902], [0.096, 8.976, 19.422], [8.224, 0.22, 23.952], [6.948, 8.924, 19.705], [2.644, 1.971, 22.14], [4.536, 2.918, 16.76], [6.309, 7.147, 20.344], [9.086, 10.302, 17.939], [0.165, 7.223, 23.897], [8.224, 3.721, 23.951], [4.116, 8.969, 23.527], [6.781, 7.221, 22.428], [2.329, 3.211, 12.841], [0.117, 5.476, 21.939], [8.546, 4.026, 18.962], [7.892, 1.971, 22.14], [3.748, 1.035, 12.854], [6.765, 8.682, 17.811], [1.643, 5.6, 19.584], [1.532, 3.721, 22.423], [3.602, 6.476, 17.075], [8.223, 7.22, 23.953], [5.412, 0.222, 23.901], [7.893, 5.472, 22.139], [4.923, 4.825, 17.571], [6.803, 5.419, 16.52], [7.895, 8.97, 22.14], [5.413, 3.722, 23.903], [4.116, 5.47, 23.529], [7.169, 9.276, 15.132], [2.553, 7.242, 15.537], [4.117, 1.969, 23.529], [9.764, 1.243, 16.798], [7.726, 4.128, 13.88], [0.117, 8.975, 21.94], [5.366, 5.475, 21.945], [0.197, 2.657, 14.242], [0.164, 3.722, 23.895], [2.971, 3.722, 23.951], [6.643, 0.333, 20.306], [3.578, 8.508, 17.554], [5.487, 5.338, 19.741], [1.355, 0.111, 17.46], [6.781, 0.22, 22.429], [0.82, 2.662, 16.929], [10.274, 4.487, 11.568], [3.847, 9.67, 14.779], [2.972, 0.22, 23.951], [1.196, 2.005, 19.097], [0.117, 1.976, 21.938], [2.645, 8.971, 22.136], [10.254, 7.9, 17.606], [9.368, 5.47, 23.525], [6.78, 3.721, 22.428], [5.365, 1.976, 21.945], [10.102, 5.987, 17.003], [7.118, 5.54, 18.467], [2.971, 7.22, 23.95], [8.34, 8.811, 16.634], [2.644, 5.471, 22.138], [8.994, 8.749, 9.881], [4.988, 0.635, 16.729], [9.853, 10.004, 10.994], [3.287, 10.42, 17.022], [0.49, 2.865, 12.167], [4.17, 0.035, 19.347], [3.175, 4.411, 15.807], [6.511, 4.451, 12.186], [5.918, 2.45, 18.194], [5.375, 6.745, 15.928], [4.926, 1.73, 19.795], [3.078, 1.889, 15.614], [1.484, 0.07, 14.009], [8.328, 2.027, 15.77], [7.625, 10.354, 13.562], [9.825, 10.131, 15.476], [3.152, 2.128, 18.242], [1.538, 3.642, 20.188], [1.099, 0.255, 20.078], [1.651, 5.712, 17.601], [5.415, 8.416, 14.834], [9.569, 10.064, 12.902], [1.667, 3.427, 15.089], [6.981, 3.822, 20.303]]}, "structure_after_r2SCAN": {"cell_angstrom": [10.5, 10.5, 29.0], "elements": "O O Si Si O O O O O Si O O O Si Si Si O O Si O Si O O Si O Si O Si O O O O O O O Si Si O Si O Si Si Si O O O Si Si O Si O O O O Si O O Si O O O O O O Si O O O O O Si O Hf O O O O Hf Hf Hf O O O O O Hf O Hf O Hf O O O O Hf Hf O O Hf O O O Hf Hf Hf O O O O Hf O O Hf O O Hf Hf O O O O O O O O Hf O Hf O O O O Hf O O O Hf Hf O Hf O O Hf O O O Mg U Mg O O U O O U O O O Mg O O O O O Mg O U O", "tags": "010111000101001111101011001110110110000000100001010000011011101101010011221212221111212121112222121211121222112221121122122111121112122122211212111111111111111111111111", "positions_angstrom": [[4.548, 9.423, 6.088], [9.765, 3.705, 9.102], [1.286, 8.733, 8.697], [1.42, 0.947, 9.664], [0.468, 6.132, 14.993], [3.008, 0.862, 10.001], [8.358, 1.677, 8.259], [8.595, 7.397, 7.552], [8.01, 4.345, 7.364], [4.669, 6.726, 9.998], [7.079, 8.586, 5.599], [7.125, 6.787, 12.289], [4.397, 6.359, 8.475], [4.321, 5.8, 6.979], [3.253, 7.704, 12.251], [3.088, 10.551, 13.414], [4.784, 7.52, 12.835], [8.92, 6.108, 9.824], [9.33, 4.645, 10.354], [0.946, 1.65, 8.241], [9.332, 7.463, 9.039], [2.76, 8.645, 8.01], [5.836, 1.273, 9.477], [7.448, 3.27, 14.69], [8.089, 6.135, 5.372], [7.242, 4.876, 6.019], [2.111, 6.848, 13.013], [4.278, 1.782, 9.58], [2.994, 9.294, 12.362], [6.336, 0.711, 5.117], [3.267, 7.149, 10.718], [5.35, 5.427, 10.746], [6.229, 2.314, 7.156], [4.351, 4.298, 19.914], [3.577, 6.862, 19.05], [0.662, 1.818, 6.63], [0.393, 9.435, 6.023], [3.767, 2.085, 8.09], [6.037, 2.273, 5.558], [2.039, 2.406, 6.054], [8.977, 3.139, 7.828], [6.831, 1.205, 8.156], [0.067, 10.179, 13.928], [0.237, 0.528, 5.724], [6.647, 10.227, 7.536], [4.456, 2.57, 5.418], [3.451, 2.866, 6.673], [6.129, 8.045, 11.946], [1.895, 8.942, 5.581], [3.77, 2.873, 12.295], [9.952, 2.892, 6.545], [6.951, 3.549, 5.047], [3.434, 4.455, 6.955], [9.718, 8.455, 5.429], [8.378, 7.651, 5.964], [4.225, 2.942, 10.716], [0.445, 1.449, 10.821], [3.227, 8.516, 6.436], [4.857, 3.872, 13.004], [7.83, 4.044, 10.862], [8.314, 7.485, 16.107], [3.613, 6.975, 6.108], [6.256, 4.176, 15.457], [5.694, 7.949, 10.362], [6.135, 9.835, 6.038], [6.486, 9.44, 12.55], [0.512, 7.299, 8.874], [7.032, 2.287, 13.49], [0.296, 9.447, 7.636], [5.799, 5.492, 6.413], [1.313, 7.382, 14.341], [1.155, 9.791, 9.908], [1.471, 0.967, 22.254], [5.306, 9.722, 21.775], [8.52, 9.382, 19.59], [0.103, 0.971, 23.727], [1.119, 8.148, 20.054], [9.308, 2.717, 23.354], [1.47, 7.967, 22.253], [9.308, 9.716, 23.357], [9.833, 2.989, 18.508], [9.999, 5.902, 18.867], [8.661, 5.04, 16.8], [0.284, 8.563, 13.919], [5.351, 7.97, 23.733], [-0.104, 9.709, 19.377], [8.163, 0.967, 23.782], [6.569, 9.733, 19.483], [2.583, 2.717, 21.97], [4.54, 3.637, 16.536], [6.191, 7.899, 20.143], [9.357, 10.985, 17.787], [0.104, 7.97, 23.727], [8.163, 4.468, 23.781], [4.055, 9.716, 23.358], [6.72, 7.968, 22.259], [2.319, 3.455, 12.688], [0.056, 6.223, 21.77], [8.531, 4.587, 18.739], [7.831, 2.718, 21.971], [3.836, 1.311, 12.712], [6.643, 9.474, 17.592], [1.594, 6.323, 19.455], [1.47, 4.468, 22.253], [3.54, 7.108, 16.869], [8.162, 7.966, 23.784], [5.351, 0.969, 23.732], [7.832, 6.218, 21.97], [4.909, 5.503, 17.407], [6.799, 6.12, 16.428], [7.834, 9.717, 21.971], [5.352, 4.469, 23.733], [4.055, 6.217, 23.359], [7.318, 9.976, 15.064], [2.423, 7.867, 15.366], [4.056, 2.716, 23.36], [10.054, 1.866, 16.56], [7.945, 4.599, 13.761], [0.056, 9.722, 21.77], [5.305, 6.222, 21.776], [0.266, 2.899, 14.297], [0.103, 4.469, 23.725], [2.91, 4.468, 23.781], [6.74, 1.215, 20.119], [3.464, 9.152, 17.4], [5.423, 6.107, 19.58], [1.54, 1.023, 17.304], [6.72, 0.966, 22.26], [0.965, 3.524, 16.734], [10.304, 4.479, 11.567], [3.917, 10.16, 14.742], [2.911, 0.967, 23.782], [1.308, 2.667, 18.959], [0.056, 2.722, 21.768], [2.584, 9.718, 21.967], [10.201, 8.512, 17.591], [9.307, 6.217, 23.355], [6.719, 4.468, 22.259], [5.304, 2.723, 21.775], [10.078, 6.633, 16.914], [7.106, 6.19, 18.373], [2.91, 7.967, 23.78], [8.385, 9.507, 16.634], [2.583, 6.218, 21.969], [8.993, 8.765, 9.888], [5.046, 1.522, 16.352], [9.851, 10.105, 10.914], [3.556, 11.037, 16.985], [0.497, 2.834, 12.177], [4.615, 0.598, 18.92], [3.223, 5.118, 15.581], [6.578, 4.78, 12.247], [6.113, 3.173, 17.932], [5.362, 7.427, 15.789], [5.259, 2.606, 19.617], [3.053, 2.61, 15.396], [1.515, 0.419, 13.684], [8.393, 2.572, 15.756], [7.576, 10.881, 13.396], [9.99, 10.65, 15.356], [3.384, 2.739, 18.092], [1.573, 4.358, 20.015], [1.11, 0.952, 19.945], [1.62, 6.401, 17.47], [5.625, 9.054, 14.653], [9.485, 10.546, 12.776], [1.694, 4.042, 14.883], [6.885, 4.4, 20.12]]}, "run_times": ["melt and quench of 2 cells with the learned potential PET-MAD, 64 runs (168 atoms): 2,465 to 4,937 s each on 4 vCPUs (AMD EPYC, Intel Xeon).", "r²SCAN relaxation, 128 runs (168 atoms): 427 to 2,432 s each on 16 vCPUs (AMD EPYC, Intel Xeon).", "HSE06 single point, 4 runs (168 atoms): 837 to 1,033 s each on 16 vCPUs (AMD EPYC)."]}